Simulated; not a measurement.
{"material": "amorphous Ti₅₄Ba₂₄Nb₂₂ oxide", "family": "optical oxide films and glasses", "design": {"base": "Ti", "second": "Nb", "second_percent": 22, "third": "Ba", "third_percent": 24, "fourth": null, "fourth_percent": 0}, "nominal_atomic_percent": {"Ba": 8.36, "Nb": 7.67, "O": 65.16, "Ti": 18.82}, "method": "One cell of this glass, which learned potentials quenched from the melt and DFT then relaxed. One cell's values scatter about the glass's. Springs kept the hot anions from pairing. So fast a quench leaves more disorder than a real glass has, and the composition may really crystallise or unmix. VASP then calculated the cells in r²SCAN+rVV10 at one k-point, without spin. A cell counts as relaxed if no force is over 0.15 eV/Å. A learned potential proposes how the ions follow a strain or a field, and directions in which it slides are pinned. That can leave one cell's modulus a fifth too high. The moduli are Voigt's averages, an upper bound. Neighbours are counted within 1.32 times the cation's usual distance to its three nearest anions, and their means are over the cations. The mean bond length averages each kind of bond's median. The formation energy is from the elements' crystals and molecules, whose runs had their own cutoff and k-meshes, with no correction. The electrons' responses are plain r²SCAN's. The spectrum is of independent electrons on a finer mesh, with the empty bands raised by HSE06's shift. Tauc's line is fitted where α is 30,000 to 200,000 per cm, and no gap is given where it ends well below the cells' lowest transitions. The index is at 633 nm, from ε∞ in a finite field, with that spectrum's dispersion.", "check_against_measurements": {"summary": "Against measurements on dense films and bulk glasses of oxides and oxynitrides, this method's mean error, and its root-mean-square error in a change, were: density 1% low and 5% (45 cases); Young's modulus 18% low and 21% (29 cases); index 1% high and 3% (34 cases); dielectric constant κ 3% low and 37% (76 cases); Tauc gap 13% low and 23% (31 cases, and 1 with no value). Over amorphous materials of all sorts, they were 1% high and 2% for 50 bond lengths, and 1% high and 13% for 53 coordination numbers. No formation energy or thermal conductivity was compared.", "properties": {"density": {"bar": "met", "least_change_taken_as_resolved": "12%"}, "Young's modulus": {"bar": "missed, with an error in a change of 21% (23% among films), against a bar of 11% and 64% for predicting no change", "least_change_taken_as_resolved": "26%"}, "refractive index": {"bar": "missed, with an error in a change of 4.1% among films, against a bar of 3.5% and 19% for predicting no change", "least_change_taken_as_resolved": "7%"}, "dielectric constant κ": {"bar": "missed, with an error in a change of 37% (45% among films), against a bar of 15% and 90% for predicting no change", "least_change_taken_as_resolved": "57%"}, "Tauc gap": {"bar": "missed, with an error in a change of 23%, against a bar of 9% and 39% for predicting no change", "least_change_taken_as_resolved": "26%"}, "mean bond length": {"bar": "missed, with an error in a change of 2.7% among films, against a bar of 2% and 22% for predicting no change", "least_change_taken_as_resolved": "4%"}, "mean coordination number": {"bar": "missed, with an error in a change of 13% (15% among films), against a bar of 10% and 69% for predicting no change", "least_change_taken_as_resolved": "17%"}}}, "atoms_in_the_cell": {"Ba": 8, "Nb": 8, "O": 66, "Ti": 19}, "density_g_per_cm3": 4.407, "youngs_modulus_gpa": 65.102, "mean_coordination": 6.229, "mean_bond_length_angstrom": 2.226, "formation_energy_ev_per_atom": -3.235, "static_dielectric_constant": 20.902, "refractive_index": 2.112, "tauc_gap_ev": 4.251, "bulk_modulus_gpa": 59.24, "shear_modulus_gpa": 24.719, "electronic_dielectric_constant": 4.246, "hse06_gap_between_levels_at_gamma_ev": 4.199, "failures": [], "structure_from_the_learned_potential": {"cubic_cell_side_angstrom": 11.288, "positions_angstrom": {"Ba": [[4.475, 0.513, 8.484], [6.955, 2.39, 0.735], [8.829, 0.88, 8.805], [7.241, 6.159, 0.326], [7.153, 0.099, 4.625], [1.49, 0.496, 6.058], [2.63, 5.705, 1.172], [2.884, 0.94, 1.372]], "Nb": [[1.666, 3.044, 9.791], [3.393, 4.047, 7.431], [4.272, 9.449, 5.543], [4.377, 6.334, 9.31], [10.162, 7.988, 9.348], [1.846, 8.549, 3.66], [8.332, 9.493, 0.878], [9.449, 9.611, 6.732]], "O": [[1.7, 10.213, 11.282], [0.709, 7.599, 1.982], [3.336, 6.059, 7.312], [2.788, 10.111, 4.272], [1.097, 9.998, 2.531], [0.563, 5.351, 5.931], [3.623, 8.095, 2.519], [10.687, 8.027, 7.189], [9.134, 3.951, 4.779], [5.058, 7.157, 5.468], [6.553, 4.542, 3.274], [6.753, 2.342, 8.989], [7.774, 4.832, 8.221], [7.64, 11.109, 0.372], [4.942, 10.483, 1.768], [7.654, 6.972, 5.069], [2.491, 1.5, 10.124], [4.749, 5.811, 11.012], [4.102, 9.817, 10.319], [10.278, 11.2, 6.499], [0.382, 8.294, 10.327], [4.684, 2.728, 7.081], [5.569, 9.443, 4.179], [7.691, 10.289, 7.063], [7.323, 2.371, 6.275], [10.99, 3.166, 9.774], [9.575, 5.794, 6.483], [4.245, 11.223, 5.959], [0.402, 8.554, 4.836], [9.093, 4.712, 1.92], [1.936, 6.359, 4.057], [8.182, 2.279, 3.285], [2.778, 8.125, 5.587], [6.417, 8.711, 0.725], [6.597, 7.301, 2.884], [5.882, 7.404, 9.12], [10.018, 6.795, 4.041], [8.88, 3.953, 10.651], [4.692, 3.327, 1.57], [8.061, 7.764, 7.673], [2.814, 4.519, 9.423], [5.085, 9.206, 7.31], [8.774, 8.117, 10.613], [9.921, 3.232, 7.534], [5.127, 4.72, 8.371], [1.945, 2.798, 7.75], [0.067, 4.696, 3.042], [1.33, 3.502, 0.346], [0.394, 2.965, 5.035], [5.586, 2.39, 4.182], [5.174, 0.888, 11.073], [11.051, 5.615, 0.523], [2.206, 10.189, 8.282], [8.009, 9.619, 2.721], [4.343, 5.518, 3.774], [10.154, 10.042, 0.756], [2.992, 4.344, 5.583], [10.169, 6.035, 9.133], [9.032, 9.131, 4.947], [2.638, 3.41, 3.219], [2.912, 7.466, 9.663], [10.404, 2.475, 1.544], [6.619, 4.848, 5.849], [6.614, 10.203, 9.488], [9.121, 7.495, 1.855], [9.758, 9.754, 8.748]], "Ti": [[5.579, 10.472, 11.194], [3.413, 6.35, 5.43], [8.436, 7.922, 3.643], [4.615, 3.667, 3.258], [6.425, 3.399, 7.652], [9.445, 4.413, 8.97], [6.604, 8.959, 8.227], [6.1, 6.104, 4.246], [0.501, 9.302, 0.961], [5.277, 8.82, 2.388], [9.673, 3.416, 2.976], [10.561, 6.299, 2.165], [7.869, 6.156, 6.766], [2.411, 9.3, 9.753], [11.012, 6.97, 5.629], [10.463, 4.006, 6.02], [10.669, 3.812, 0.32], [1.486, 4.339, 4.252], [7.194, 3.306, 4.664]]}}, "structure_relaxed_by_dft": {"cubic_cell_side_angstrom": 11.278, "positions_angstrom": {"Ba": [[4.461, 0.531, 8.511], [6.942, 2.414, 0.699], [8.826, 0.915, 8.808], [7.265, 6.163, 0.273], [7.132, 0.103, 4.61], [1.51, 0.595, 6.033], [2.644, 5.709, 1.155], [2.89, 0.938, 1.384]], "Nb": [[1.665, 3.059, 9.806], [3.372, 4.049, 7.436], [4.27, 9.464, 5.553], [4.377, 6.338, 9.293], [10.149, 8.005, 9.337], [1.877, 8.502, 3.653], [8.34, 9.488, 0.898], [9.443, 9.637, 6.742]], "O": [[1.682, 10.23, 11.256], [0.708, 7.59, 1.987], [3.315, 6.054, 7.316], [2.745, 10.113, 4.359], [1.187, 9.981, 2.52], [0.515, 5.415, 5.836], [3.642, 8.085, 2.515], [10.663, 8.035, 7.21], [9.126, 3.942, 4.746], [5.069, 7.105, 5.503], [6.579, 4.512, 3.276], [6.708, 2.334, 8.989], [7.748, 4.81, 8.231], [7.65, 11.105, 0.395], [4.955, 10.464, 1.795], [7.626, 6.987, 5.115], [2.483, 1.508, 10.134], [4.77, 5.802, 10.987], [4.089, 9.803, 10.329], [10.275, 11.219, 6.464], [0.388, 8.297, 10.317], [4.66, 2.724, 7.068], [5.574, 9.401, 4.205], [7.672, 10.29, 7.058], [7.322, 2.367, 6.278], [10.976, 3.187, 9.764], [9.505, 5.766, 6.502], [4.321, 11.24, 5.941], [0.401, 8.44, 4.778], [9.102, 4.691, 1.868], [2.025, 6.296, 3.955], [8.183, 2.265, 3.259], [2.796, 8.084, 5.53], [6.42, 8.689, 0.734], [6.601, 7.26, 2.902], [5.908, 7.383, 9.096], [9.935, 6.728, 4.007], [8.857, 3.932, 10.622], [4.689, 3.327, 1.549], [8.08, 7.787, 7.698], [2.837, 4.519, 9.427], [5.056, 9.192, 7.326], [8.758, 8.166, 10.604], [9.918, 3.235, 7.506], [5.125, 4.737, 8.325], [1.903, 2.824, 7.764], [0.068, 4.702, 2.996], [1.318, 3.532, 0.359], [0.388, 2.978, 5.01], [5.593, 2.354, 4.155], [5.166, 0.872, 11.086], [11.026, 5.643, 0.48], [2.216, 10.183, 8.274], [7.966, 9.587, 2.752], [4.374, 5.462, 3.805], [10.159, 10.055, 0.843], [2.928, 4.336, 5.599], [10.121, 6.054, 9.143], [9.089, 9.058, 4.972], [2.653, 3.377, 3.223], [2.906, 7.457, 9.669], [10.403, 2.453, 1.527], [6.636, 4.827, 5.841], [6.601, 10.212, 9.49], [9.095, 7.502, 1.835], [9.773, 9.79, 8.749]], "Ti": [[5.569, 10.446, 11.205], [3.422, 6.318, 5.416], [8.409, 7.892, 3.647], [4.614, 3.63, 3.244], [6.406, 3.386, 7.634], [9.443, 4.411, 8.949], [6.591, 8.97, 8.23], [6.118, 6.062, 4.279], [0.518, 9.301, 0.973], [5.309, 8.797, 2.401], [9.664, 3.391, 2.944], [10.532, 6.293, 2.125], [7.809, 6.167, 6.817], [2.397, 9.29, 9.749], [10.87, 6.982, 5.634], [10.449, 4.013, 5.986], [10.637, 3.827, 0.322], [1.489, 4.362, 4.204], [7.203, 3.287, 4.643]]}}, "run_times": ["melt and quench on the learned potential PET-MAD-S 1.6 (with VASP's single points, to correct its pressure), 6 runs (99 to 103 atoms): 7,675 to 8,806 s each on 4 vCPUs (AMD EPYC).", "r²SCAN+rVV10 relaxation in VASP, 6 runs (99 to 103 atoms): 1,124 to 5,695 s each on 16 vCPUs (AMD EPYC, Intel Xeon).", "r²SCAN response to a field in VASP, 4 runs (101 to 103 atoms): 1,573 to 2,948 s each on 16 vCPUs (AMD EPYC, Intel Xeon).", "r²SCAN+rVV10 force constants in VASP, 4 runs (101 to 103 atoms): 1,038 to 1,756 s each on 16 vCPUs (AMD EPYC, Intel Xeon).", "r²SCAN+rVV10 elastic constants in VASP, 6 runs (99 to 103 atoms): 1,138 to 4,080 s each on 16 vCPUs (AMD EPYC, Intel Xeon).", "HSE06 levels in VASP, 4 runs (101 to 103 atoms): 386 to 658 s each on 16 vCPUs (AMD EPYC, Intel Xeon).", "r²SCAN optical spectrum in VASP, 4 runs (101 to 103 atoms): 918 to 1,834 s each on 16 vCPUs (AMD EPYC, Intel Xeon)."]}